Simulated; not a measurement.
{"formula": "Ga7AlAs8", "space_group": "F-43m", "property": "point defect", "of": {"defect": "Si on Ga's site", "site": ["Ga", "4a", 0, 0, 0]}, "method": {"name": "HSE06 supercell at one k-point, with the atoms relaxed from where r²SCAN left them after a search in PBEsol, and corrected for its size, with r²SCAN's changes of energy in a larger supercell of 128 atoms", "program": "VASP 6.6.1, with our DFT code for the band gap and the permittivities, and pydefect 0.10.1 for the correction", "known_error": "Twenty donors' levels were 0.13 eV from measured ones on average, but the eight deeper than 0.1 eV were 0.3 off and the worst 1.2; those tests had no larger supercell and no relaxation in the hybrid."}, "notes": ["A DX centre isn't ruled out, since the search has missed that deep state of charge −1 in other such donors. Only the nearest neighbours are listed, so longer bonds may be left out. An element's sites are numbered in the order in which the structure lists them.", "A shallow level's depth isn't the hybrid's own, since the model takes its mass and permittivity from the study in r²SCAN."], "caution": "Some of these results are doubtful; see the notes after them.", "structure": {"cell": {"a": 11.337}, "sites": [["Ga", "4a", 0, 0, 0], ["Ga", "24g", 0.0002, 0.25, 0.25], ["Al", "4b", 0.5, 0.5, 0.5], ["As", "16e", 0.3751, 0.3751, 0.3751], ["As", "16e", 0.875, 0.875, 0.875]], "relaxed_in": "r²SCAN", "starting_structure": "an ordered model of a disordered alloy, made by putting other elements into a structure from the Materials Project or the Crystallography Open Database and relaxing it with the learned potential PET-OMat"}, "values": {"host_band_gap_eV": 1.46, "stable_charges": [1, 0], "further_charges_may_be_stable": true, "transition_levels": [{"charges": "+1/0", "above_valence_band_eV": 1.46, "below_conduction_band_eV": 0.0, "kind": "shallow donor"}]}, "ground_state": {"method": "r²SCAN", "program": "our DFT code", "energy_above_hull_meV_per_atom": 1, "magnetic_order": "none"}, "notes_on_the_results": {"notes": ["Charges from +1 to −1 were calculated, in a supercell of 64 atoms whose images lie 11.3 Å apart. There, at one mean-value k-point, away from Γ, VASP relaxed 23 defect structures with PBEsol, and then, with r²SCAN, the best at each charge that the defect held. A relaxation stops, often at its first step in the second functional, once it is predicted to gain under 4 meV more in the first or 8 meV in the second, and that gain is counted. One that runs out of steps may have up to 50 meV left. The size correction (after Kumagai and Oba) uses a static permittivity of 13.1. Each of two sites of Ga had its own search through the charges. The numbers here are for the site Ga1, on which the defect costs least in r²SCAN, to within 0.05 eV, at a charge of +1.", "VASP then relaxed the perfect cell and three of the defect's structures in HSE06, on the same lattice. The perfect cell's atoms hardly moved. The valence-band top is the perfect cell's highest level, moved by r²SCAN's step from its k-point to the true top, and the gap of 1.5 eV is HSE06's by our DFT code.", "With r²SCAN, VASP also relaxed the states that are stable or nearly so in a larger supercell, of 128 atoms whose images lie 16.0 Å apart, and corrected them likewise. That changed their energies by +0.01 eV at +1. HSE06 wasn't run in that cell, and its energies at those charges are given the same changes.", "As the Fermi level rises through the gap, the defect's charge goes from +1 to 0. (+1/0) is shallow: no deeper state of its electron was found, and a hydrogen-like model with a calculated band mass of 0.082 free-electron masses binds it by under 0.01 eV. No negative state was found to be stable in the gap (though the crossing (+1/−1) lies only 0.45 eV inside the conduction band).", "Counting from the valence-band top, the study from r²SCAN's energies, in the same gap, has (+1/0) shallow, under 0.01 eV from the conduction-band bottom by a hydrogen-like model.", "At a charge of +1, it has 4 As at 2.40 Å, where Ga had 4 As at 2.45 Å.", "In HSE06 some of the charge is in a band at a charge of 0, so that state is left out.", "The defect's own relaxation in HSE06 gained 0.00 eV at +1 and 0.02 eV at −1.", "The levels on the other site are only for information, and are from r²SCAN's energies in the first supercell, counted from HSE06's valence-band top. On Ga2 it costs 0.02 eV more in mid-gap, and has (+1/0) shallow, under 0.01 eV from the conduction-band bottom by a hydrogen-like model.", "These further numbers aren't settled. A state at a charge of 0 isn't counted, since some of the charge is in a band. If it is counted, then by HSE06's own states, at +1, 0 and −1, (+1/0) lies 0.17 eV inside the conduction band. The energy of so spread an electron depends on the cell. At its one k-point, the perfect crystal's lowest empty level lies 0.55 eV above the conduction-band bottom, and the electron gains up to 0.09 eV by exchange with itself.", "The remaining notes are on the crystal's structure and ground state.", "At its size, the gap in r²SCAN is typically 20 to 40% too narrow, by our tests, and can be under half the real one."]}, "run_times": {"this_property": ["Our DFT code, r²SCAN single point (16 atoms, 3×3×3 k-mesh): 10 s on 4 vCPUs (AMD EPYC).", "Our DFT code, HSE06 single point (16 atoms, 4×4×4 k-mesh): 46 s on 16 vCPUs (AMD EPYC).", "Our DFT code, r²SCAN single point with band energies (16 atoms, 4×4×4 k-mesh, bands at 4 k-points): 15 s on 4 vCPUs (AMD EPYC).", "Our DFT code, r²SCAN DFPT Γ-point phonons, permittivity and Born charges with their ground state (16 atoms, 4×4×4 k-mesh, 7×7×7 k-mesh for the density and further k-points of its own for the field's response): 89 s on 16 vCPUs (AMD EPYC).", "pydefect, finite-size charge corrections, 23 runs: 1 to 3 s each on 4 vCPUs, summing to 47 s.", "Its runs, timed or not, include those on the perfect crystal, and the semilocal search for the defect's structures."]}}